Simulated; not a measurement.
{"formula": "LaY2AcSe4", "space_group": "P2/m", "property": "optical response and colour of a metal", "method": {"name": "r²SCAN+rVV10", "program": "dft", "known_error": "In our tests on 21 metals, its reflectance near 633 nm missed the measured one by 4 percentage points in the median, but by 19 to 28 in copper, TiN and AuAl₂, and in an earlier test by 38 in VN."}, "notes": ["The spectrum is that of independent particles, without local fields or spin–orbit coupling. The free electrons' damping isn't calculated, but taken as 0.1 eV. The transitions between bands are smeared by 0.1 eV, and their lifetimes, which would smooth peaks and dips, are left out.", "A reflectance is a flat surface's at normal incidence, and the colour is that of its mirror reflection in daylight. They and ε are means over polarisations. The film is free-standing and has that mean ε, and the sunlight is AM1.5G. The sphere is far smaller than the wavelength, and a value for a range is a mean over photon energy. The dip is the lowest clear local minimum from 390 to 750 nm, and its place is only rough.", "r²SCAN+rVV10 misplaces the f levels of La, so the transitions from or to them are unreliable.", "The lowest plasmon is taken as the first energy at which ε₁ rises through zero with an ε₂ under 2, or under 5 if that zero is sharp. The strongest peak of energy loss can lie far higher."], "structure": {"cell": {"a": 7.182, "b": 4.153, "c": 7.497, "beta": 108.65}, "sites": [["La", "1a", 0, 0, 0], ["Y", "1f", 0, 0.5, 0.5], ["Y", "1g", 0.5, 0, 0.5], ["Ac", "1e", 0.5, 0.5, 0], ["Se", "2m", 0.2377, 0, 0.7231], ["Se", "2n", 0.2545, 0.5, 0.2739]], "relaxed_in": "r²SCAN+rVV10", "starting_structure": "a calculated one from the Alexandria database"}, "values": {"unscreened_plasma_energy_of_free_electrons_eV": 5.19, "least_unscreened_plasma_energy_over_polarisations_eV": 5.09, "polarisation_of_plasmon_and_onset": "none, as they are those of the mean ε", "lowest_plasmon_eV": 2.65, "interband_onset_eV": null, "width_of_clear_window_above_plasmon_eV": 0.0, "reflectance_percent": {"450 nm": 12, "550 nm": 47, "633 nm": 63, "650 nm": 66}, "permittivity_at_633_nm": {"ε1": -4.0, "ε2": 2.8}, "dip_in_reflectance": {"wavelength_nm": 410, "reflectance_percent": 6}, "interband_ε2": {"0.5 eV": 38, "0.75 eV": 10, "1 eV": 3.9, "1.25 eV": 2.7, "1.5 eV": 2.3, "2 eV": 2.4, "3 eV": 1.2, "5 eV": 6.1}, "plasmonic_quality_−ε1/ε2_at_633_nm": 1.4, "colour_CIELAB": {"L*": 74, "a*": 2, "b*": 50, "C*": 50}, "sunlight_absorbed_by_an_opaque_piece_percent": 35, "daylight_through_a_10_nm_film_percent": 76, "width_of_hyperbolic_range_eV": 0.0, "absorption_of_a_small_sphere_in_water_um2_per_um3": {"400 to 700 nm": 47, "700 to 1350 nm": 8.6}, "mean_interband_ε2_from_800_to_2500_nm": 8.3}, "ground_state": {"method": "r²SCAN+rVV10", "program": "dft", "energy_above_hull_meV_per_atom": 9, "magnetic_order": "none"}, "notes_on_the_results": {"notes": ["The free electrons' plasma energy is 5.19 eV (5.3 perpendicular to the ab plane, 5.1 along a and 5.1 along b). With the transitions between bands, the lowest plasmon lies at 2.65 eV, where the mean ε₁ rises through zero and ε₂, with the free electrons' part, is 1.7.", "Up to 8 eV, the mean ε₂ of the transitions between bands has a local peak of 8.5 at 6.0 eV. It is already over 1 at 0.3 eV, the lowest energy that is looked at, so no onset is given. But it falls under 1 higher up. Counting only energies below 5 eV, it stays there longest from 3.31 eV, and that stretch ends at 3.50 eV. It is over 1 at the plasmon, so no clear window, in which it would stay under 1, opens there.", "At 633 nm, depending on the polarisation, the reflectance runs from 62 to 64%, a contrast of 2 points.", "Between 0.5 and 5 eV, a small sphere of it in water absorbs with its most prominent peak at 2.08 eV, where its cross-section for each volume is 81 μm² per μm³ and ε is −2.6 + 2.2i for the polarisation that absorbs most. The sphere's plasmon needs ε₁ near −3.5 and a small ε₂.", "From 7.28 eV to 7.45 eV, ε₁ is negative for one polarisation and positive for another. But to count as hyperbolic it has to be larger in size than ε₂ in both, and no such range is 0.05 eV wide. Within that stretch it comes nearest at 7.36 eV, where ε is −0.44 + 7.4i at 16° from a and 0.44 + 8.2i at 35° from c."]}, "run_times": {"this_property": ["r²SCAN+rVV10 single point with independent-particle optics (8 atoms, 288 k-points, 93 empty bands, k·p interpolation between the k-points): 52 min on 16 vCPUs (Intel Xeon)."]}}